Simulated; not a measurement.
{"formula": "Tl2CdBr2Cl2", "space_group": "Ama2", "property": "relaxed structure and formation energy", "method": {"name": "r²SCAN+rVV10", "program": "our DFT code"}, "notes": ["The values with spin–orbit coupling rest on a further run, with no atom moved. All the others leave it out. In our tests on six compounds, our DFT code and VASP differed by 0.01 eV per atom on average in the coupling's effect on the formation energy.", "The hull is built from a list of measured and predicted phases of these elements, in the same method. Most of those were relaxed by a learned potential and then loosely by DFT, which in a few left the potential's cell as it was.", "Without spin–orbit coupling, which lowers free atoms of Tl, Pb, Bi and Po, the cohesive energy is too high.", "A label such as Tl1 counts that element's sites, in the structure's order.", "The formation energy is relative to hcp Tl, hcp Cd, solid Br₂ and Cl₂ molecules.", "Our list of phases has no other structure of this formula, so none was compared.", "Without spin–orbit coupling, the gap in r²SCAN+rVV10 of a halide of Tl or Pb is typically about 10% too narrow.", "With spin–orbit coupling a gap in r²SCAN+rVV10 is usually too narrow, so it needn't be nearer the real one than the gap without."], "values": {"formation_energy_eV_per_atom": -1.128, "energy_above_hull_meV_per_atom": 49, "cohesive_energy_eV_per_atom": 2.79, "band_gap_eV": 3.29, "gap_is_direct": true, "least_direct_gap_eV": 3.29, "density_g_per_cm3": 5.74, "volume_Å3_per_atom": 31.09, "magnetic_order": "none", "formation_energy_with_spin_orbit_eV_per_atom": -1.076, "band_gap_with_spin_orbit_eV": 2.85, "least_direct_gap_with_spin_orbit_eV": 2.89, "dimensions_of_bonding": 3, "is_polar": true, "nearest_neighbours_Å": {"Cd–Cl": 2.48, "Cd–Br": 2.6, "Tl–Cl": 3.1}, "neighbours": {"Tl1": "4 Cl (2 at 3.16 and 2 at 3.36 Å) and 4 Br (2 at 3.35 and 2 at 3.48 Å)", "Tl2": "3 Cl (2 at 3.10 and 1 at 3.41 Å) and 4 Br (2 at 3.40 and 2 at 3.49 Å) [distorted TlCl₃Br₄ pentagonal bipyramid; 1 more Cl at 3.91 Å]", "Cd": "2 Cl at 2.48 and 2.51 Å and 2 Br at 2.60 Å [CdCl₂Br₂ tetrahedron, angles 107 to 115°]", "Br": "1 Cd at 2.60 Å and 4 Tl at 3.35 to 3.49 Å", "Cl1": "1 Cd at 2.51 Å and 3 Tl (1 at 3.10 and 2 at 3.16 Å)", "Cl2": "1 Cd at 2.48 Å and 4 Tl (1 at 3.10, 2 at 3.36 and 1 at 3.41 Å)"}, "shortest_distances_of_other_pairs_Å": {"Tl–Cd": 3.95, "Tl–Tl": 3.97}, "lowest_mixture_of_other_formulas": [{"formula": "Tl4CdBr6", "space_group": "P4/mnc", "share_of_atoms": 0.524, "formation_energy_eV_per_atom": -0.993, "structure_is_by_analogy": true}, {"formula": "TlCdCl3", "space_group": "Pnma", "share_of_atoms": 0.476, "formation_energy_eV_per_atom": -1.38, "structure_is_from": "the Materials Project"}], "energy_above_that_mixture_meV_per_atom": 49}, "structure": {"cell": {"a": 10.73, "b": 10.354, "c": 7.835}, "sites": [["Tl", "4a", 0, 0, 0], ["Tl", "4b", 0.25, 0.219, 0.4659], ["Cd", "4b", 0.25, 0.2908, 0.9713], ["Br", "8c", 0.0459, 0.2987, 0.1505], ["Cl", "4b", 0.25, 0.0787, 0.8152], ["Cl", "4b", 0.25, 0.4656, 0.7544]], "relaxed_in": "r²SCAN+rVV10", "before_relaxation": {"source": "a calculated one, made by putting other elements into a structure from the Materials Project or the Crystallography Open Database and relaxing it with the learned potential PET-OMat", "space_group": "Ama2", "cell": {"a": 11.01, "b": 11.13, "c": 8.046}, "sites": [["Tl", "4a", 0, 0, 0], ["Tl", "4b", 0.25, 0.1871, 0.4663], ["Cd", "4b", 0.25, 0.286, 0.9766], ["Br", "8c", 0.0541, 0.2858, 0.165], ["Cl", "4b", 0.25, 0.0833, 0.8313], ["Cl", "4b", 0.25, 0.4455, 0.7589]]}}, "notes_on_the_results": {"notes": ["DFT reaches this structure both by itself and after a learned potential has taken the relaxation's first steps. No distortion of lower symmetry was looked for, except any that an order of spins or orbitals brings, so the crystal may be unstable against one.", "Through its 4 Br and 4 Cl, Tl1 shares faces with 2 Tl, edges with 6 Tl and 2 Cd, and corners with 4 Tl and 4 Cd. Through its 4 Br and 3 Cl, Tl2 shares faces with 2 Tl, edges with 4 Tl and 2 Cd, and corners with 6 Tl and 3 Cd. Through its 2 Br and 2 Cl, Cd shares edges with 4 Tl, and corners with 7 Tl.", "No moments survive from a start with parallel spins.", "The band gap is direct, at the zone-boundary point k = (0, 1, 0). Here k is in the reciprocal axes of the conventional cell."], "on_the_method": {"known_error": "On compounds with a large volume per atom in our tests, it missed measured formation enthalpies by 0.06 eV per atom and volumes by 1.7% on average. Its competing phases and elements may have used any of our builds. Put on one zero, their energies agreed within 0.13 meV per atom in nine of ten, but about one magnetic run in fifty ended in another state."}}, "run_times": {"relaxation_and_ground_state": ["The learned potential PET-MAD, first guess at the structure, which DFT may not use (14 atoms): 12 s on 4 vCPUs (AMD EPYC).", "Our DFT code, r²SCAN+rVV10 single point, 3 runs (14 atoms): from 18 s (18 k-points) to 65 s (18 k-points, spin-polarised) on 4 vCPUs (Intel Xeon), summing to 2.0 min.", "Our DFT code, r²SCAN+rVV10 relaxation, 2 runs (14 atoms): 7 s (96 k-points, 2 steps) and 16 s (32 k-points, 7 steps) on 16 vCPUs (AMD EPYC).", "Our DFT code, r²SCAN+rVV10 relaxation, 2 runs (14 atoms): 38 s (18 k-points, 4 steps) and 41 s (16 k-points, 5 steps) on 4 vCPUs (Intel Xeon).", "Our DFT code, r²SCAN+rVV10 single point with band energies (14 atoms, 32 k-points, bands at 54 k-points): 10 s on 16 vCPUs (AMD EPYC).", "Our DFT code, r²SCAN+rVV10 single point with band energies (14 atoms, 32 k-points, bands at 4 k-points): 21 s on 4 vCPUs (Intel Xeon).", "Our DFT code, r²SCAN+rVV10+SOC single point with band energies, 2 runs (14 atoms, 18 k-points): 12 s (bands at 10 k-points) and 18 s (with a search for the band edges over many further k-points) on 16 vCPUs (AMD EPYC).", "Together these used 32 vCPU-minutes."]}}